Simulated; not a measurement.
{"formula": "LaInS3", "space_group": "Pnma", "property": "spin–orbit splittings at the band edges", "method": {"name": "r²SCAN with spin–orbit coupling", "program": "dft", "known_error": "In our tests on 11 semiconductors with no atom heavier than tellurium, r²SCAN's split-off energies were typically 5% under the measured ones (in Carrier and Wei, arXiv:cond-mat/0403409), while its gaps are usually too narrow, and its spin splittings have had only one test against measurement (Sakano et al., arXiv:1205.3005)."}, "notes": ["The bands, and so the gap, were made self-consistent with spin–orbit coupling, with no atom moved.", "The crystal has an inversion, which with time reversal keeps every level twofold, so no band's spins are split.", "Coordinates of k are in the reciprocal axes of the conventional cell.", "The remaining notes are on the crystal's structure and ground state.", "The gap in r²SCAN is typically 20 to 30% too narrow, by our tests."], "structure": {"cell": {"a": 8.061, "b": 4.034, "c": 13.656}, "sites": [["La", "4c", 0.0942, 0.25, 0.1692], ["In", "4c", 0.3387, 0.25, 0.9414], ["S", "4c", 0.1824, 0.25, 0.783], ["S", "4c", 0.3491, 0.25, 0.5118], ["S", "4c", 0.4756, 0.25, 0.1151]], "relaxed_in": "r²SCAN", "starting_structure": "a calculated one from the Open Quantum Materials Database"}, "values": {"r²SCAN_gap_without_the_coupling_eV": 1.34, "r²SCAN_gap_with_the_coupling_eV": 1.34, "valence_top_at": "near k = (0, 0.19, 0.15)", "conduction_bottom_at": "near k = (0.35, 0, 0)", "valence_spin_splitting_meV": 0, "valence_spin_splitting_coefficient_α_eV_Å": 0, "conduction_spin_splitting_meV": 0, "conduction_spin_splitting_coefficient_α_eV_Å": 0}, "ground_state": {"method": "r²SCAN", "program": "dft", "energy_above_hull_meV_per_atom": 20, "magnetic_order": "none"}, "notes_on_the_results": {"notes": ["Without the coupling, neither edge is a threefold level that lies clear of the other bands, so no split-off energy is given."]}, "run_times": {"this_property": ["r²SCAN+SOC single point with band energies (20 atoms, 24 k-points, with a search for the band edges over many further k-points): 38 s on 16 vCPUs (AMD EPYC)."]}}